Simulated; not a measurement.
{"formula": "Fe2Mo3O12", "space_group": "P-1", "property": "orbital make-up of the electronic states", "method": {"name": "r²SCAN+U (U = 2.5 eV on Fe and 2.7 eV on Mo), with Löwdin's projections of the states", "program": "our DFT code", "known_error": "In our tests on eleven compounds of Cr to Ni, VASP's U, which acts on other orbitals than our DFT code's, gave the d states 1 to 9 points more of the valence edge, in one made the lowest empty state another band's, and moved the d states' centre up by up to 0.4 eV and the anion's p down by up to 0.6 in the five where those were compared, while another choice of orbitals often changes a share by 10 to 60% of itself."}, "notes": ["Our DFT code projects the states on free atoms' orbitals, made orthogonal by Löwdin's method, and our own script averages over energy, so counts and shares are approximate.", "A shell's centre is the mean energy of the middle 80% of its filled states, over all its element's atoms, and its marks are the means around their 10% and 90% points. Its count includes its share of the bonds, so a formally empty shell has one too.", "What a shell has below the lowest energy that is counted, as in the 2s bands of N, O and F, is left out, so its count can be short.", "Energies are from the valence-band top, and states are counted down to −12 eV. A shell may have gaps between its marks, so its centre is a mean and needn't be a level. Weight in a distant band can pull a mark far out, and the centre too.", "The U lowers the filled states of the shell that it acts on and raises the empty ones, so these figures depend on its size.", "The shares of the highest filled and the lowest empty state are means over any states that are degenerate with them. Those within 0.3 eV can differ, since a flatter band nearby can outweigh that state.", "The rest of the states lies in shells that aren't named, such as most elements' outer s, or in no orbital, as between the atoms. Most metals' empty p shells aren't projected on, so their neighbours' counts and shares take in part of that weight.", "The remaining notes are on the crystal's structure and ground state.", "In our tests on oxides, the gap in r²SCAN with a U missed measured ones by 0.5 eV on average, and was about as often too wide as too narrow.", "r²SCAN+U can choose the wrong magnetic order, or give one to a crystal that really has none."], "caution": "The crystal's structure or ground state is in some doubt; see the notes after the results.", "structure": {"cell": {"a": 6.719, "b": 8.55, "c": 10.334, "alpha": 106.74, "beta": 101.34, "gamma": 110.22}, "sites": [["Fe", "2i", 0.0444, 0.1982, 0.007], ["Fe", "2i", 0.3577, 0.9402, 0.5971], ["Mo", "2i", 0.1685, 0.1189, 0.3324], ["Mo", "2i", 0.1846, 0.6616, 0.2543], ["Mo", "2i", 0.3992, 0.7505, 0.8677], ["O", "2i", 0.0318, 0.7641, 0.1713], ["O", "2i", 0.0754, 0.0642, 0.1379], ["O", "2i", 0.0847, 0.9445, 0.6282], ["O", "2i", 0.1423, 0.4436, 0.143], ["O", "2i", 0.2894, 0.3451, 0.4049], ["O", "2i", 0.2016, 0.7, 0.4348], ["O", "2i", 0.2684, 0.8562, 0.9745], ["O", "2i", 0.2036, 0.5302, 0.7765], ["O", "2i", 0.3595, 0.2472, 0.0238], ["O", "2i", 0.3422, 0.0397, 0.4371], ["O", "2i", 0.4626, 0.8466, 0.7365], ["O", "2i", 0.461, 0.7977, 0.2705]], "relaxed_in": "r²SCAN+U (U = 2.5 eV on Fe and 2.7 eV on Mo)", "starting_structure": "a calculated one from the Materials Project"}, "values": {"filled_shells": {"Fe 3d": {"electrons_per_atom": 5.6, "centre_eV": -5.56, "lower_mark_eV": -6.8, "upper_mark_eV": -1.6}, "Mo 4d": {"electrons_per_atom": 3.3, "centre_eV": -3.8, "lower_mark_eV": -5.3, "upper_mark_eV": -2.2}, "O 2p": {"electrons_per_atom": 4.8, "centre_eV": -2.29, "lower_mark_eV": -4.9, "upper_mark_eV": -0.5}}, "shares_within_0.3_eV_of_the_valence_band_top_percent": {"O 2p": 87, "Fe 3d": 9, "Mo 4d": 1, "the rest": 3}, "shares_within_0.3_eV_of_the_conduction_band_bottom_percent": {"Fe 3d": 79, "Mo 4d": 11, "O 2p": 9, "the rest": 2}, "shares_of_the_highest_filled_state_percent": {"O 2p": 85, "Fe 3d": 11, "Mo 4d": 1, "the rest": 2}, "shares_of_the_lowest_empty_state_percent": {"Fe 3d": 73, "Mo 4d": 17, "O 2p": 8, "the rest": 2}}, "ground_state": {"method": "r²SCAN+U", "program": "our DFT code", "energy_above_hull_meV_per_atom": 25, "magnetic_order": "antiferromagnetic"}, "notes_on_the_results": {"notes": ["The remaining notes are on the crystal's structure and ground state.", "The crystal's relaxation moved far from the starting structure.", "The crystal lies 25 meV per atom above another structure of this formula, one from the Materials Project in space group Pbcn."]}, "run_times": {"this_property": ["Our DFT code, r²SCAN+U single point with density of states (68 atoms, 3×3×3 k-mesh, 210-point k-mesh for the density of states, spin-polarised): 16 min on 16 vCPUs (Intel Xeon)."]}}